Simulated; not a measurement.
{"formula": "Na3CuF6", "space_group": "P2_1/c", "property": "orbital make-up of the electronic states", "method": {"name": "r²SCAN, with Löwdin's projections of the states", "program": "our DFT code", "known_error": "In our tests on 61 crystals, our DFT code and VASP agreed within 0.05 eV on a centre and 1 point on a share nine times in ten, but another choice of orbitals often changes a share by 10 to 60% of itself, and typically moves a centre by 0.1 eV, or by 0.3 for an early metal's d and 0.7 for a metal's p."}, "notes": ["Our DFT code projects the states on free atoms' orbitals, made orthogonal by Löwdin's method, and our own script averages over energy, so counts and shares are approximate.", "A shell's centre is the mean energy of the middle 80% of its filled states, over all its element's atoms, and its marks are the means around their 10% and 90% points. Its count includes its share of the bonds, so a formally empty shell has one too.", "What a shell has below the lowest energy that is counted, as in the 2s bands of N, O and F, is left out, so its count can be short.", "Energies are from the valence-band top, and states are counted down to −12 eV. A shell may have gaps between its marks, so its centre is a mean and needn't be a level. Weight in a distant band can pull a mark far out, and the centre too.", "The shares of the highest filled and the lowest empty state are means over any states that are degenerate with them. Those within 0.3 eV can differ, since a flatter band nearby can outweigh that state.", "The rest of the states lies in shells that aren't named, such as most elements' outer s, or in no orbital, as between the atoms. Most metals' empty p shells aren't projected on, so their neighbours' counts and shares take in part of that weight.", "The remaining notes are on the crystal's structure and ground state.", "r²SCAN can choose the wrong magnetic order, or give one to a crystal that really has none."], "caution": "The crystal's structure or ground state is in some doubt; see the notes after the results.", "values": {"filled_shells": {"Cu 3d": {"electrons_per_atom": 8.7, "centre_eV": -3.03, "lower_mark_eV": -5.1, "upper_mark_eV": -0.6}, "F 2p": {"electrons_per_atom": 5.7, "centre_eV": -1.7, "lower_mark_eV": -3.6, "upper_mark_eV": -0.6}}, "shares_within_0.3_eV_of_the_valence_band_top_percent": {"F 2p": 70, "Cu 3d": 28, "the rest": 2}, "shares_within_0.3_eV_of_the_conduction_band_bottom_percent": {"Cu 3d": 57, "F 2p": 40, "the rest": 3}, "shares_of_the_highest_filled_state_percent": {"F 2p": 71, "Cu 3d": 28, "the rest": 2}, "shares_of_the_lowest_empty_state_percent": {"Cu 3d": 59, "F 2p": 37, "the rest": 4}, "other_spins_edge_below_the_valence_band_top_eV": 0.5, "other_spins_edge_above_the_conduction_band_bottom_eV": 4.98, "top_and_bottom_have_opposite_spins": true}, "structure": {"cell": {"a": 5.402, "b": 5.675, "c": 9.448, "beta": 124.46}, "sites": [["Na", "2a", 0, 0, 0], ["Na", "4e", 0.2251, 0.0639, 0.7453], ["Cu", "2d", 0.5, 0, 0.5], ["F", "4e", 0.1631, 0.1779, 0.4471], ["F", "4e", 0.2611, 0.7234, 0.4288], ["F", "4e", 0.3925, 0.0534, 0.2741]], "relaxed_in": "r²SCAN", "starting_structure": "a calculated one from the Materials Project"}, "ground_state": {"method": "r²SCAN", "program": "our DFT code", "energy_above_hull_meV_per_atom": 0, "magnetic_order": "ferromagnetic", "kind_of_order_is_decided_in_this_method": false}, "notes_on_the_results": {"notes": ["The remaining notes are on the crystal's structure and ground state.", "The magnetic order is undecided, since the lowest states are too close to rank with confidence.", "The gap depends on the order: in r²SCAN and on the same k-points, another state, with opposed spins and no net moment, has a gap that is 0.07 eV wider.", "Without a U, the gap in r²SCAN of a compound with moments on an open d shell can be several times too narrow."]}, "run_times": {"this_property": ["Our DFT code, r²SCAN single point with density of states (20 atoms, 100 k-points, 700-point k-mesh for the density of states, spin-polarised): 49 s on 16 vCPUs (AMD EPYC)."]}}